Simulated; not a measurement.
{"formula": "Eu2MgH6", "space_group": "P-3m1", "property": "dielectric response", "method": {"name": "r²SCAN finite displacements for the vibrations and the Born charges, by forces and Berry phases, and HSE06 perturbation theory for the electronic permittivity, at 0 K, in its magnetic order", "program": "dft", "known_error": "In our tests of this method on magnetic insulators in which HSE06 gave a value, most of them with a U, the electronic permittivity was typically 5% from the measured one (12 crystals, whose mean errors reached 10%), and the static one typically 7% (15, many measured at room temperature, whose mean errors reached 21%)."}, "notes": ["Perturbation theory here doesn't take r²SCAN with spin, so the electronic permittivity is HSE06's, on the same structure. In our tests HSE06's electronic permittivity was 5% below the measured one in MnO, but 20 and 51% above it in two compounds of Eu.", "The indices and the reflectance, at normal incidence, hold well below the gap and above the vibrations, and the polarisability is by Clausius and Mossotti's relation. A single permittivity is a mean over directions, and the single index and the reflectance follow from the mean electronic permittivity. The principal indices are listed lowest first, and the birefringence is their spread.", "Tensors have x along a and y in the plane of a and b, and a Born tensor is that of the atom at its site's listed position, with a row for each direction of the field.", "The listed frequencies are harmonic, at Γ and transverse, with each degenerate set given once, and a negative one is imaginary. Stability away from Γ wasn't calculated.", "The remaining notes are on the crystal's structure and ground state.", "r²SCAN can make the volume of a compound of divalent Eu 5% too small.", "r²SCAN puts europium's filled 4f states too high, so the real gap may be much wider than r²SCAN's.", "r²SCAN can choose the wrong magnetic order, or give one to a crystal that really has none."], "caution": "Some of these results are doubtful; see the notes after them.", "values": {"static_permittivity": null, "electronic_permittivity": 5.51, "ionic_permittivity": null, "refractive_index": 2.35, "principal_refractive_indices": [2.321, 2.321, 2.401], "birefringence": 0.08, "reflectance_below_the_gap": 0.162, "electronic_polarisability_Å3_per_formula_unit": 14.6, "static_permittivity_tensor": null, "electronic_permittivity_tensor": [[5.39, 0, 0], [0, 5.39, 0], [0, 0, 5.76]], "born_charges_e": [{"site": "Eu", "mean": 2.26, "tensor": [[2.05, 0, 0], [0, 2.05, 0], [0, 0, 2.67]]}, {"site": "Mg", "mean": 1.85, "tensor": [[2.02, 0, 0], [0, 2.02, 0], [0, 0, 1.51]]}, {"site": "H", "mean": -1.06, "tensor": [[-0.95, -0.13, 0.08], [-0.13, -1.09, -0.04], [0.05, -0.03, -1.14]]}], "infrared_active_frequencies_cm-1": [164, 215, 502, 630, 852, 1196, 1198], "permittivity_that_each_adds": null, "other_optical_frequencies_cm-1": [-330, 79, 98, 623, 654, 801, 946, 1069, 1324], "highest_polar_longitudinal_frequency_cm-1": 1258}, "structure": {"cell": {"a": 5.382, "c": 4.068}, "sites": [["Eu", "2d", "1/3", "2/3", 0.2612], ["Mg", "1a", 0, 0, 0], ["H", "6i", 0.1797, 0.8203, 0.7627]], "relaxed_in": "r²SCAN", "starting_structure": "a calculated one from the Materials Project"}, "ground_state": {"method": "r²SCAN", "program": "dft", "energy_above_hull_meV_per_atom": 7, "magnetic_order": "ferromagnetic"}, "notes_on_the_results": {"notes": ["The static permittivity is too unsure to count as a result. A vibration at Γ is imaginary, at 330i cm⁻¹, so in r²SCAN the crystal would distort, unless zero-point motion or heat holds it. The ions' response holds only at a minimum. Moving the atoms along the vibration at 330i cm⁻¹ would lower the space group to P-3. As calculated, the static permittivity would be 24.2 in the plane of a and b and 15.7 along c, with a mean of 21.4.", "The lowest optical vibration's kinetic energy is 100% H, and the highest one's 100% H.", "Where the gap without exact exchange is narrow or closed, as it is here, HSE06's electronic permittivity can be far off.", "The structure's symmetry forbids piezoelectricity.", "For comparison, the crystal was relaxed again and calculated wholly in PBEsol, with a U of 8.8 eV on Eu. Its volume there is 0.6% smaller. Its gap on the k-mesh is then 1.40 eV. That gives a mean electronic permittivity of 6.18 and no firm static one, with the lowest vibration at 226i cm⁻¹. That relaxation, and any run in PBEsol with phonons or Berry phases, count in this record's times, but not in its values."]}, "run_times": {"this_property": ["r²SCAN finite-difference Γ-point phonons with their ground state (9 atoms, 432 k-points, spin-polarised): 91 s on 16 vCPUs (AMD EPYC).", "r²SCAN single point with Berry-phase polarisation (9 atoms, 441 k-points, spin-polarised): 13 s on 4 vCPUs (AMD EPYC).", "r²SCAN single point with Berry-phase polarisation, 7 runs (9 atoms, 441 k-points, spin-polarised): 10 to 16 s each on 16 vCPUs (AMD EPYC), summing to 84 s.", "HSE06 single point (9 atoms, 96 k-points, spin-polarised): 17 s on 16 vCPUs (AMD EPYC).", "HSE06 DFPT permittivity and Born charges with their ground state (9 atoms, 96 k-points, further k-points of its own for the field's response, spin-polarised): 2.9 min on 32 vCPUs (AMD EPYC).", "PBEsol+U single point, 2 runs (9 atoms, spin-polarised): 6 s (150 k-points) and 11 s (432 k-points) on 4 vCPUs (AMD EPYC).", "PBEsol+U relaxation (9 atoms, 150 k-points, spin-polarised, 6 steps): 13 s on 4 vCPUs (AMD EPYC).", "PBEsol+U single point with band energies, 3 runs (9 atoms, 432 k-points, spin-polarised): from 12 s (bands at 12 k-points) to 17 s (bands at 71 k-points) on 4 vCPUs (AMD EPYC), summing to 42 s.", "PBEsol+U DFPT Γ-point phonons, permittivity and Born charges with their ground state (9 atoms, 175 k-points, 704-point k-mesh for the density and further k-points of its own for the field's response, spin-polarised): 70 s on 16 vCPUs (AMD EPYC).", "Together these used 2.8 vCPU-hours."]}}